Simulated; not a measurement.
{"film": "amorphous Ga–Zn oxide (Ga:Zn = 5:1)", "defect": "one added F", "series": "Added F atoms in amorphous Ga–Zn oxide (Ga:Zn = 5:1), from site to site", "method": "Plane-wave PAW DFT in our DFT code, at the one k-point (¼, ¼, ¼) and at the film's own fixed lattice. r²SCAN found the structures, with the middle of a smooth cutoff at 330 eV in the searches and then at 540 eV. HSE06, DD-PBE0 and HISS are single points at those structures, at 510 eV. DD-PBE0 has 1/ε∞ = 0.309 of exact exchange, by the film's calculated ε∞, and HISS is a double range-separated hybrid. An even number of electrons was relaxed without spin, and then tested for a lower magnetic state in r²SCAN, but not in the hybrids. \"HSE06, relaxed\" is no single point, but has each structure converged again in HSE06. At each charge DFT relaxed starting structures about the site. Where a first round of those gave a form of the wanted sort, with an even number of electrons, a learned potential proposed more. The lowest form of that sort was taken, which needn't be the lowest in the cell. Where hops were searched, it then settled, step by step, into any lower minimum that it reaches with its charge kept, either over less than 0.2 eV or, if that minimum is no hop away, by a way no higher than its lowest hop. The film wasn't annealed about it. Only the ion F⁻ was searched, between the film's atoms or in the place of an O that it pushes out. The first starts lay within about 3.5 Å of the chosen O, and were followed wherever they relaxed to. A formation energy has the Fermi level at the same method's conduction edge, counts F from ½F₂ at rest, and has Kumagai and Oba's correction for a charge's images. The edges are from a 2×2×2 mesh through Γ. Electrons that spread over more than a quarter of the atoms are the band's, and give no value. Atoms' charges and spins, lengths and harmonic wavenumbers are r²SCAN's, the last with all but the defect's own atoms held. A free energy adds the ideal gases, those atoms' modes and an O₂'s spin states, less the chosen O's three modes for each O of the film that those atoms include or replace, and no other change in the film's vibrations or edges. To see whether the glass itself had relaxed, each of r²SCAN's forms was undone and relaxed, which can miss a gain. A form one hop away wasn't, and may include one. It's the end of a hop that was recorded, and others may end lower. In, Ga and Zn count as bonded to O, F or N within 2.65, 2.35 and 2.5 Å, and to Cl within 0.35 more. Two anions are bonded within 2.1 Å, or 2.3 with Cl. A metal's count of O leaves out an added O₂. Its bond to O is broken or made if it passes that length by 0.15 Å on both sides. Coordinates are in Å from the middle of the defect's anions, or from the O that has most of a lone hole, as are a form's distances to the chosen site and to other forms. The film's change leaves out any atom that is added or taken out, with its bonds.", "film's_making": "The film is modelled by 8 cubic, periodic and stoichiometric cells of 174 atoms, with no surface and no hydrogen of their own. A learned potential cooled each from a melt, at 10 K/ps from 1,900 to 700 K, at no pressure. r²SCAN relaxed the cells to zero pressure, though a cube keeps a shear stress of about 1 GPa, and aged them: it put a vacancy (neutral, and +2) or a proton at each O, or a hydride beside each metal atom, relaxed, undid that and relaxed again, and kept any form that was over 0.04 eV lower with no O–O or metal–metal bond. A wider search can still find lower ones. A sputtered or ALD film isn't made so, and its structure may differ.", "known_errors": "At 30 sites of ten such defects in three compositions, r²SCAN's search was repeated with up to twice the starts and other random shakes. Of their 55 forms, 51 kept their energy within 0.05 eV. The other four differed by 0.3 to 0.5 eV (20 to 35% of r²SCAN's mean gap), two each way, so a search can miss a lower form. In cells four times as large, relaxed again in r²SCAN at the lower cutoff and with no new search, 55 formation energies moved by 0.13 eV, and 39 levels by 0.12 (root mean squares; both about 9% of that gap). Those of charged added O, of two holes and of two trapped electrons moved by up to 0.5. At the same structures, 16 r²SCAN levels differed in VASP by 0.04 eV, and 47 formation energies by 0.08 (root mean squares; 3 and 6% of that gap).", "lab_check": "No energy or level of this defect in an amorphous film was compared with a measurement, so those and their trends with composition are unchecked. In crystals, the enthalpies of making ZnF₂ and GaF₃ from their metals' oxides and F₂, with O₂ given off, were compared with measured ones, at 298 K and with r²SCAN's harmonic modes. HSE06's were 2.5% off (0.05 eV for each F; a root mean square), within our bar of 0.2 eV, r²SCAN's and DD-PBE0's 3%, and HISS's 6%. HSE06's gap of amorphous InGaZnO₄ is 21% under measured ones, and DD-PBE0's and HISS's are 8 to 9% over.", "cell": {"atoms": "Ga60 Zn12 O102", "side_Å": 12.89, "film's_density_g/cm³": 5.2}, "site": "cell 2, site 108, an O that was chosen at random, apart from its cell's others", "cell's_gap_eV": {"r²SCAN": 2.14, "HSE06": 3.33, "DD-PBE0": 4.63, "HISS": 4.25, "HSE06, relaxed": 3.37}, "calculated_static_permittivity_in_the_correction": 11.0, "charges": [{"charge": "−1", "starting_structures": "45", "it_is": "a fluoride ion", "its_anions": [{"atom": "F", "its_metals_(and_how_many_O_each_has)": "Ga at 1.94 Å (4 O), Ga at 2.02 Å (4 O)", "Bader_charge_e": -0.78}], "from_the_chosen_site_Å": 3.02, "film's_change": {"furthest_move": "O by 1.29 Å", "move_over_0.5_Å": "4 O and 1 Zn", "bonds_broken": "1 Zn–O", "bonds_made": "2 Ga–O and 1 Zn–O"}, "atoms_within_3.5_Å_xyz": "F 0.00 0.00 0.00; Ga -1.66 0.72 -0.71; Ga 1.22 1.31 -0.95; O -0.48 1.79 -1.64; O 2.35 0.99 0.48; O -1.99 -0.94 -1.47; Zn -1.68 -2.41 -0.19; O -2.41 1.59 0.80; O 0.29 2.07 2.22; O -0.14 -3.04 0.81", "its_own_atoms'_wavenumbers_cm⁻¹": [423, 320, 151], "formation_energy_eV": {"r²SCAN": -3.68, "HSE06": -3.68, "DD-PBE0": -4.27, "HISS": -4.19, "HSE06, relaxed": -3.7}, "of_which_the_images'_correction_in_r²SCAN_eV": 0.09, "to_add_for_a_free_energy_eV": {"against": "1 bar of F₂", "100 °C": 0.33}}], "note_on_the_runs": "A run of rough relaxations has up to four, with the time of all and the steps of the longest.", "run_times": ["rough r²SCAN relaxations of a search, in our DFT code, 15 runs (174 to 175 atoms): 88 to 1,069 s each on 4 vCPUs (AMD EPYC, Intel Xeon).", "relaxations with a learned potential, and not DFT (175 atoms): 7 s on one shared H100.", "r²SCAN relaxation and single point, in our DFT code, 3 runs (174 to 175 atoms): 206 to 355 s each on 8 vCPUs (AMD EPYC, Intel Xeon).", "single points in HSE06, DD-PBE0, HISS, with the search for lower states, in our DFT code (175 atoms): 38 s on one H100.", "HSE06 relaxation and single point, in our DFT code (175 atoms): 21 s on one H100.", "r²SCAN force constants by finite differences, in our DFT code, 2 runs (174 to 175 atoms): 271 to 580 s each on 8 vCPUs (Intel Xeon).", "the molecule F₂ in each method, with its modes, in our DFT code (2 atoms): 155 s on 8 vCPUs (AMD EPYC).", "single points in HSE06, DD-PBE0, HISS, with the search for lower states, in our DFT code (174 atoms): 733 s on 16 vCPUs (AMD EPYC).", "HSE06 relaxation and single point, in our DFT code (174 atoms): 529 s on 16 vCPUs (Intel Xeon).", "single points in r²SCAN, HSE06, DD-PBE0, HISS, with the search for lower states, in our DFT code (174 atoms): 7,914 s on 32 vCPUs (Intel Xeon).", "single points in HSE06, with the search for lower states, in our DFT code (174 atoms): 40 s on one H100."]}